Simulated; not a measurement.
{"formula": "Ba6Sr12Ca", "space_group": "R-3", "property": "electric field gradients and quadrupole couplings", "method": {"name": "r²SCAN", "program": "dft", "known_error": "In our tests on 74 crystals, none a known magnet or with a U, 83 quadrupole couplings lay typically 10% from the measured ones, but small ones can be far off, and in four salts with nearly degenerate d orbitals Fe's Mössbauer splittings were mostly 1.6 to 3 times too large."}, "notes": ["The gradients are for atoms at rest. Vzz is the tensor's principal value of largest size. A coupling is the size of eQVzz/h, for the isotope's tabulated quadrupole moment Q (Stone, IAEA, INDC(NDS)-0833, 2021). A site's number counts its element's sites in the structure's order.", "The gradients are those of the magnetic state, whose order, uneven filling of the orbitals or slight distortion can give a site a gradient or an asymmetry that the structure's symmetry forbids. Where it makes a site's atoms differ, the largest is given. An NQR line leaves out the hyperfine field of that order, which would split it."], "caution": "Some of these results are doubtful; see the notes after them.", "structure": {"cell": {"a": 14.994, "c": 17.904}, "sites": [["Ba", "18f", 0.0308, 0.4376, 0.7071], ["Sr", "18f", 0.0371, 0.1815, 0.8106], ["Sr", "18f", 0.0625, 0.8604, 0.4089], ["Ca", "3a", 0, 0, 0]], "relaxed_in": "r²SCAN", "starting_structure": "a calculated one from the Alexandria database"}, "values": {"sites": {"Ba": {"Vzz_1e21_V_per_m2": -1.84, "asymmetry": 0.25, "isotope": "137Ba", "quadrupole_coupling_size_MHz": 10.5, "highest_NQR_line_MHz": 5.31}, "Sr1": {"Vzz_1e21_V_per_m2": -2.0, "asymmetry": 0.47, "isotope": "87Sr", "quadrupole_coupling_size_MHz": 14.8, "highest_NQR_line_MHz": 2.42}, "Sr2": {"Vzz_1e21_V_per_m2": 0.81, "asymmetry": 0.59, "isotope": "87Sr", "quadrupole_coupling_size_MHz": 5.97, "highest_NQR_line_MHz": 0.966}, "Ca": {"Vzz_1e21_V_per_m2": -0.66, "asymmetry": 0.0, "isotope": "43Ca", "quadrupole_coupling_size_MHz": 0.646, "highest_NQR_line_MHz": 0.139}}}, "ground_state": {"method": "r²SCAN", "program": "dft", "energy_above_hull_meV_per_atom": 55, "magnetic_order": "antiferromagnetic"}, "notes_on_the_results": {"notes": ["At Sr1, Sr2 and Ca, a coarser mesh of k-points may change the gradient by up to a quarter, or by 0.04 × 10²¹ V/m² where it is small.", "The remaining notes are on the crystal's structure and ground state.", "Only some starts reach its moments, and DFT often gives such a metal moments that the real one lacks, so this one's may not be real.", "Against the structure on which the magnetic orders were first compared, the lowest one's relaxation shifts atoms by up to 0.06 Å."]}, "run_times": {"this_property": ["r²SCAN single point with electric field gradients, with its SCF unconverged, 2 runs (38 atoms, 4×4×4 k-mesh, spin-polarised): 8.6 to 24 min each on 16 vCPUs (AMD EPYC).", "r²SCAN single point with electric field gradients (38 atoms, 4×4×4 k-mesh, spin-polarised): 27 min on 32 vCPUs (Intel Xeon).", "r²SCAN single point with electric field gradients (38 atoms, 3×3×3 k-mesh, spin-polarised): 20 min on 16 vCPUs (AMD EPYC).", "Together these used 28 vCPU-hours."]}}